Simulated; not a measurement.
{"formula": "Sc2Au8Al", "space_group": "Immm", "property": "optical response and colour of a metal", "method": {"name": "r²SCAN", "program": "dft", "known_error": "In our tests on 21 metals, its reflectance near 633 nm missed the measured one by 4 percentage points in the median, but by 19 to 28 in copper, TiN and AuAl₂, and in an earlier test by 38 in VN."}, "notes": ["The spectrum is that of independent particles, without local fields or spin–orbit coupling. The free electrons' damping isn't calculated, but taken as 0.1 eV. The transitions between bands are smeared by 0.1 eV, and their lifetimes, which would smooth peaks and dips, are left out.", "A reflectance is a flat surface's at normal incidence, and the colour is that of its mirror reflection in daylight. They and ε are means over polarisations. The film is free-standing and has that mean ε, and the sunlight is AM1.5G. The sphere is far smaller than the wavelength, and a value for a range is a mean over photon energy.", "r²SCAN puts the filled d bands of Au too high, so any transitions from them begin too low, in a true metal by some tenths of an eV.", "The lowest plasmon is taken as the first energy at which ε₁ rises through zero with an ε₂ under 2, or under 5 if that zero is sharp. The strongest peak of energy loss can lie far higher. Over 8 eV ε₁ often grazes zero, so the plasmon can be many eV wide, and another zero could have counted. Its energy hasn't been tested against measurement."], "values": {"unscreened_plasma_energy_of_free_electrons_eV": 4.61, "least_unscreened_plasma_energy_over_polarisations_eV": 2.92, "polarisation_of_plasmon_and_onset": "along a", "lowest_plasmon_eV": 11.53, "interband_onset_eV": null, "reflectance_percent": {"450 nm": 55, "550 nm": 60, "633 nm": 61, "650 nm": 60}, "permittivity_at_633_nm": {"ε1": -4.6, "ε2": 21}, "interband_ε2": {"0.5 eV": 46, "0.75 eV": 39, "1 eV": 48, "1.25 eV": 33, "1.5 eV": 27, "2 eV": 21, "3 eV": 10, "5 eV": 7.0}, "plasmonic_quality_−ε1/ε2_at_633_nm": 0.22, "colour_CIELAB": {"L*": 82, "a*": -1, "b*": 5, "C*": 6}, "sunlight_absorbed_by_an_opaque_piece_percent": 37, "daylight_through_a_10_nm_film_percent": 23, "width_of_hyperbolic_range_eV": 0.0, "absorption_of_a_small_sphere_in_water_um2_per_um3": {"400 to 700 nm": 18, "700 to 1350 nm": 4.9}, "mean_interband_ε2_from_800_to_2500_nm": 38}, "structure": {"cell": {"a": 4.715, "b": 6.479, "c": 12.965}, "sites": [["Sc", "4i", 0, 0, 0.1994], ["Au", "4g", 0, 0.2245, 0], ["Au", "4j", 0.5, 0, 0.3257], ["Au", "8l", 0, 0.2826, 0.3685], ["Al", "2c", 0.5, 0.5, 0]], "relaxed_in": "r²SCAN", "starting_structure": "a calculated one from the Alexandria database"}, "ground_state": {"method": "r²SCAN", "program": "dft", "energy_above_hull_meV_per_atom": 46, "magnetic_order": "none"}, "notes_on_the_results": {"notes": ["The free electrons' plasma energy is 4.61 eV (5.4 along a, 5.2 along b and 2.9 along c). The plasmon is given for light polarised along a, where the crystal conducts best. That polarisation's ε₁ first rises through zero at 1.73 eV, but with an ε₂ of 14 that is too damped to count as a plasmon. The lowest zero that is sharp, or has little loss, is the plasmon at 11.53 eV.", "For light polarised along a, the ε₂ of the transitions between bands is already over 1 at 0.3 eV, the lowest energy that is looked at, so no onset is given. A clear window, in which it stays under 1 just above the plasmon, is looked for only where the plasmon lies under 5 eV.", "At 633 nm, by axis, ε is 4.8 + 19i along a, −15 + 16i along b and −3.2 + 29i along c. Depending on the polarisation, it reflects 49% along a, 73% along b and 61% along c, a contrast of 23 points by the unrounded values.", "The absorption of a small sphere of it in water has no strong, clear peak between 0.5 and 5 eV, but rises to 75 μm² per μm³ by 5 eV. The sphere's plasmon needs ε₁ near −3.5 and a small ε₂.", "From 3.46 eV to 4.17 eV, ε₁ is negative for one polarisation and positive for another, and that is the widest of several such stretches. But to count as hyperbolic it has to be larger in size than ε₂ in both, and no such range is 0.05 eV wide. Within that stretch it comes nearest at 3.68 eV, where ε is −1.4 + 11i along a, 0.91 + 8.8i along b and −0.71 + 9.5i along c."]}, "run_times": {"this_property": ["r²SCAN single point with independent-particle optics (11 atoms, 320 k-points, 160-point k-mesh for the optics, 160 bands, k·p interpolation between the k-points): 2.4 min on 4 vCPUs (Intel Xeon)."]}}